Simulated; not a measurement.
{"formula": "BaNp(PO4)2", "space_group": "C2/c", "property": "band gap", "method": {"name": "HSE06, without phonons or spin–orbit coupling", "program": "dft", "known_error": "We have no test on such magnets, and in our tests on four magnetic dioxides of actinides HSE06 missed the measured gap by 0.3 eV on average."}, "notes": ["Spin–orbit coupling, which is left out, splits a partly filled f shell, and may change this gap markedly.", "Coordinates of k are in the reciprocal axes of the conventional cell.", "The remaining notes are on the crystal's structure and ground state.", "A partly filled 5f shell has several states in r²SCAN, and a calculation can end in one that is up to 0.1 eV per atom above the lowest, with another gap and another ranking of the magnetic orders.", "The ground state's moments on neptunium are the spins alone, without the orbital moments that spin–orbit coupling brings. The real moments on neptunium, and their order, may be quite different, or they may vanish.", "r²SCAN puts the filled 5f levels of neptunium too high and the empty ones too low, so the real gap may be much wider than r²SCAN's, as it was by 1.5 to 2 eV in our tests of three dioxides.", "r²SCAN can choose the wrong magnetic order, or give one to a crystal that really has none."], "caution": "The crystal's structure or ground state is in some doubt; see the notes after the results.", "structure": {"cell": {"a": 12.659, "b": 5.401, "c": 9.46, "beta": 102.44}, "sites": [["Ba", "4c", 0.25, 0.25, 0], ["Np", "4e", 0, 0.1855, 0.25], ["P", "8f", 0.0874, 0.2615, 0.6107], ["O", "8f", 0.0316, 0.1858, 0.9099], ["O", "8f", 0.1089, 0.4843, 0.1849], ["O", "8f", 0.1218, 0.2809, 0.4639], ["O", "8f", 0.1508, 0.0521, 0.7034]], "relaxed_in": "r²SCAN", "starting_structure": "a calculated one from the Materials Project"}, "values": {"band_gap_eV": 3.85, "gap_type": "direct", "valence_top_at": "zone-boundary point k = (1, 0, 0)", "conduction_bottom_at": "zone-boundary point k = (1, 0, 0)", "least_direct_gap_eV": 3.85, "band_gap_with_spin_orbit_eV": null}, "ground_state": {"method": "r²SCAN", "program": "dft", "energy_above_hull_meV_per_atom": 0, "band_gap_eV": 1.69, "band_gap_with_spin_orbit_eV": 1.55, "magnetic_order": "antiferromagnetic", "kind_of_order_is_decided_in_this_method": false}, "notes_on_the_results": {"notes": ["The conduction bands are as low at the zone-boundary point k = (1, 0, −0.5), to within 0.01 eV.", "HSE06 with spin–orbit coupling isn't set up here for magnets. The change that the coupling makes in r²SCAN would leave a gap of 3.71 eV, but what it does to this partly filled shell there needn't hold in HSE06.", "The remaining notes are on the crystal's structure and ground state.", "The magnetic order is undecided, since the lowest states are too close to rank with confidence.", "The gap depends on the order: in r²SCAN and on the same k-points, another state, with a net moment of 3.0 μB per formula unit, has a gap that is 0.12 eV narrower."]}, "run_times": {"this_property": ["HSE06 single point with band energies, 2 runs (24 atoms, 30 k-points, bands at 4 k-points, spin-polarised): 8.9 to 9.1 min each on 16 vCPUs (AMD EPYC).", "PBEsol+U single point, 2 runs (24 atoms, 9 k-points, spin-polarised): 20 to 38 s each on 4 vCPUs (AMD EPYC).", "PBEsol+U search for the lowest filling of the orbitals (24 atoms, 9 k-points, spin-polarised, light settings): 74 s on 4 vCPUs (AMD EPYC).", "Together these used 4.9 vCPU-hours."]}}